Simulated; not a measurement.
{"formula": "Zr10CrSb5", "space_group": "I422", "property": "electric field gradients and quadrupole couplings", "method": {"name": "r²SCAN", "program": "dft", "known_error": "In our tests on 74 crystals, none a known magnet or with a U, 83 quadrupole couplings lay typically 10% from the measured ones, but small ones can be far off, and in four salts with nearly degenerate d orbitals Fe's Mössbauer splittings were mostly 1.6 to 3 times too large."}, "notes": ["The gradients are for atoms at rest. Vzz is the tensor's principal value of largest size. A coupling is the size of eQVzz/h, for the isotope's tabulated quadrupole moment Q (Stone, IAEA, INDC(NDS)-0833, 2021). A site's number counts its element's sites in the structure's order.", "Spin–orbit coupling is left out, which can move the gradients at and beside Sb. In our tests it moved some heavy elements' by next to nothing, and Bi's in Bi₂Se₃ by over half.", "The gradients are those of the magnetic state, whose order, uneven filling of the orbitals or slight distortion can give a site a gradient or an asymmetry that the structure's symmetry forbids. Where it makes a site's atoms differ, the largest is given. An NQR line leaves out the hyperfine field of that order, which would split it.", "The remaining notes are on the crystal's structure and ground state.", "r²SCAN puts the magnetic metals Cr, Fe and Co too low in energy beside many of their compounds, so one that has been made can seem unstable, most of all where that element is among its competing phases.", "r²SCAN can give a metal moments that are too large, or that the real one lacks, and can choose the wrong order."], "caution": "Some of these results are doubtful; see the notes after them.", "structure": {"cell": {"a": 11.192, "c": 5.59}, "sites": [["Zr", "4c", 0, 0.5, 0], ["Zr", "16k", 0.0775, 0.2173, 0.7586], ["Cr", "2a", 0, 0, 0], ["Sb", "2b", 0, 0, 0.5], ["Sb", "8j", 0.3373, 0.8373, 0.25]], "relaxed_in": "r²SCAN", "starting_structure": "a calculated one from the Materials Project"}, "values": {"sites": {"Zr1": {"Vzz_1e21_V_per_m2": 3.94, "asymmetry": 0.36, "isotope": "91Zr", "quadrupole_coupling_size_MHz": 16.7, "highest_NQR_line_MHz": 4.91}, "Zr2": {"Vzz_1e21_V_per_m2": -4.28, "asymmetry": 0.43, "isotope": "91Zr", "quadrupole_coupling_size_MHz": 18.2, "highest_NQR_line_MHz": 5.29}, "Cr": {"Vzz_1e21_V_per_m2": 3.99, "asymmetry": 0.0, "isotope": "53Cr", "quadrupole_coupling_size_MHz": 14.5, "highest_NQR_line_MHz": 7.23}, "Sb1": {"Vzz_1e21_V_per_m2": 2.12, "asymmetry": 0.0, "Vzz_axis": "along c (towards a neighbouring Cr)", "isotope": "121Sb", "quadrupole_coupling_size_MHz": 27.8, "highest_NQR_line_MHz": 8.35}, "Sb2": {"Vzz_1e21_V_per_m2": 12.1, "asymmetry": 0.88, "Vzz_axis": "at 62° to its shortest bond (to Zr)", "isotope": "121Sb", "quadrupole_coupling_size_MHz": 159, "highest_NQR_line_MHz": 42.8}}}, "ground_state": {"method": "r²SCAN", "program": "dft", "energy_above_hull_meV_per_atom": 17, "magnetic_order": "antiferromagnetic"}, "notes_on_the_results": {"notes": ["By Löwdin's projections, Sb1's p orbital along the axis of Vzz holds 1.23 electrons, and the two across it 1.24 each on average; Sb2's p orbital along the axis of Vzz holds 1.22 electrons, and the two across it 1.27 each on average. These counts move charge from anions to cations, so they compare only between sites with like neighbours, and to about 0.03 electron. In our tests an imbalance of under 0.2 electron followed the gradient poorly.", "At Zr1, Zr2 and Cr, a coarser mesh of k-points may change the gradient by up to a quarter, or by 0.04 × 10²¹ V/m² where it is small.", "Where the asymmetry is near 1, Vzz's sign and axis say little."]}, "run_times": {"this_property": ["r²SCAN single point with electric field gradients, 2 runs (32 atoms, spin-polarised): 2.2 min (72 k-points) and 3.9 min (160 k-points) on 16 vCPUs (AMD EPYC).", "r²SCAN single point (32 atoms, 160 k-points, spin-polarised): 4.1 min on 16 vCPUs (AMD EPYC).", "Together these used 2.7 vCPU-hours."]}}